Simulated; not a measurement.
{"formula": "PdAuAl2", "space_group": "P4/mmm", "property": "relaxed structure and formation energy", "method": {"name": "r²SCAN", "program": "our DFT code", "known_error": "On alloys and other crystals with few anions or none in our tests, it missed measured formation enthalpies by 0.05 eV per atom and volumes by 1.5% on average. Its competing phases and elements may have used any of our builds. Put on one zero, their energies agreed within 0.13 meV per atom in nine of ten, but about one magnetic run in fifty ended in another state."}, "notes": ["A learned potential took the relaxation's first steps, and DFT finished it. No distortion of lower symmetry was looked for, except any that an order of spins or orbitals brings, so the crystal may be unstable against one.", "The values with spin–orbit coupling rest on a further run, with no atom moved. All the others leave it out. In our tests on six compounds, our DFT code and VASP differed by 0.01 eV per atom on average in the coupling's effect on the formation energy.", "The hull is built from a list of measured and predicted phases of these elements, in the same method. Most of those were relaxed by a learned potential and then loosely by DFT, which in a few left the potential's cell as it was.", "In our tests the cohesive energies of 22 transition metals missed by 0.4 eV per atom on average, and a compound carries its elements' errors in proportion.", "The states at the Fermi level are averaged over about 0.1 eV.", "The formation energy is relative to fcc Pd (ferromagnetic in r²SCAN, unlike the real metal; the moments lower that metal by about 10 meV per Pd atom), fcc Au and fcc Al.", "Our list of phases has no other structure of this formula, so none was compared."], "structure": {"cell": {"a": 3.112, "c": 6.22}, "sites": [["Pd", "1a", 0, 0, 0], ["Au", "1b", 0, 0, 0.5], ["Al", "2h", 0.5, 0.5, 0.2368]], "relaxed_in": "r²SCAN", "before_relaxation": {"source": "a calculated one from the Alexandria database", "space_group": "P4/mmm", "cell": {"a": 3.186, "c": 6.104}, "sites": [["Pd", "1a", 0, 0, 0], ["Au", "1b", 0, 0, 0.5], ["Al", "2h", 0.5, 0.5, 0.2368]]}}, "values": {"formation_energy_eV_per_atom": -0.596, "energy_above_hull_meV_per_atom": 75, "cohesive_energy_eV_per_atom": 4.27, "band_gap_eV": 0.0, "states_at_fermi_level_per_eV_per_atom": 0.21, "unenhanced_sommerfeld_coefficient_mJ_per_K2_per_mol_of_atoms": 0.49, "density_g_per_cm3": 9.85, "volume_Å3_per_atom": 15.06, "magnetic_order": "none", "formation_energy_with_spin_orbit_eV_per_atom": -0.607, "band_gap_with_spin_orbit_eV": 0.0, "states_at_fermi_level_with_spin_orbit_per_eV_per_atom": 0.21, "dimensions_of_bonding": 3, "is_polar": false, "nearest_neighbours_Å": {"Pd–Al": 2.65, "Au–Al": 2.74}, "neighbours": {"Pd": "8 Al at 2.65 Å, 2 Au at 3.11 Å and 4 Pd at 3.11 Å", "Au": "8 Al at 2.74 Å, 2 Pd at 3.11 Å and 4 Au at 3.11 Å", "Al": "4 Pd at 2.65 Å, 4 Au at 2.74 Å and 5 Al (1 at 2.95 and 4 at 3.11 Å)"}, "lowest_mixture_of_other_formulas": [{"formula": "Pd3AuAl4", "space_group": "R3", "share_of_atoms": 0.667, "formation_energy_eV_per_atom": -0.802, "structure_is_by_analogy": true}, {"formula": "Au7Al4", "space_group": "P2_1/m", "share_of_atoms": 0.183, "formation_energy_eV_per_atom": -0.349, "structure_is_from": "our own calculations"}, {"formula": "AuAl2", "space_group": "Fm-3m", "share_of_atoms": 0.15, "formation_energy_eV_per_atom": -0.483, "structure_is_from": "the Materials Project"}], "energy_above_that_mixture_meV_per_atom": 75}, "notes_on_the_results": {"notes": ["No lower state came from starting with parallel spins."]}, "run_times": {"relaxation_and_ground_state": ["The learned potential PET-MAD, first guess at the structure, which DFT may not use (4 atoms): 14 s on 4 vCPUs (AMD EPYC).", "Our DFT code, r²SCAN single point, 4 runs (4 atoms): from 5 s (150 k-points, spin-polarised) to 7 s (512 k-points, spin-polarised, light settings) on 4 vCPUs (AMD EPYC), summing to 23 s.", "Our DFT code, r²SCAN relaxation (4 atoms, 576 k-points, 11 steps): 15 s on 4 vCPUs (AMD EPYC).", "Our DFT code, r²SCAN relaxation (4 atoms, 3,388 k-points, 8 steps): 11 s on 16 vCPUs (AMD EPYC).", "Our DFT code, r²SCAN single point with band energies (4 atoms, 810 k-points, bands at 325 k-points): 7 s on 4 vCPUs (AMD EPYC).", "Our DFT code, r²SCAN single point with density of states (4 atoms, 2,250 k-points): 34 s on 4 vCPUs (AMD EPYC).", "Our DFT code, r²SCAN+SOC single point with density of states (4 atoms, 2,250 k-points): 11 s on 16 vCPUs (AMD EPYC).", "Together these used 12 vCPU-minutes."]}}